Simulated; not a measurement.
{"formula": "TaPd2Cu2", "space_group": "C2/m", "property": "orbital make-up of the electronic states", "method": {"name": "r²SCAN, with Löwdin's projections of the states", "program": "our DFT code", "known_error": "In our tests on 61 crystals, our DFT code and VASP agreed within 0.05 eV on a centre and 1 point on a share nine times in ten, but another choice of orbitals often changes a share by 10 to 60% of itself, and typically moves a centre by 0.1 eV, or by 0.3 for an early metal's d and 0.7 for a metal's p."}, "notes": ["Our DFT code projects the states on free atoms' orbitals, made orthogonal by Löwdin's method, and our own script averages over energy, so counts and shares are approximate.", "A shell's centre is the mean energy of the middle 80% of its filled states, over all its element's atoms, and its marks are the means around their 10% and 90% points. Its count includes its share of the bonds, so a formally empty shell has one too.", "Energies are from the Fermi level, and states are counted down to −12 eV, or −17 for Ta 5d. A shell may have gaps between its marks, so its centre is a mean and needn't be a level. Weight in a distant band can pull a mark far out, and the centre too.", "Densities of states are of both spins, and are converged to about 5%, except beside narrow peaks and in dips. Those at the Fermi level are averaged over about 0.1 eV, so beside a steep edge they take in its tail.", "The rest of the states lies in shells that aren't named, such as most elements' outer s, or in no orbital, as between the atoms. Most metals' empty p shells aren't projected on, so their neighbours' counts and shares take in part of that weight.", "These states are calculated without spin–orbit coupling, which would split Ta 5d."], "structure": {"cell": {"a": 8.613, "b": 3.716, "c": 6.067, "beta": 133.84}, "sites": [["Ta", "2a", 0, 0, 0], ["Pd", "4i", 0.4057, 0, 0.2028], ["Cu", "4i", 0.1999, 0, 0.5917]], "relaxed_in": "r²SCAN", "starting_structure": "a calculated one from the Alexandria database"}, "values": {"filled_shells": {"Ta 5d": {"electrons_per_atom": 4.0, "centre_eV": -3.09, "lower_mark_eV": -5.6, "upper_mark_eV": -0.5}, "Pd 4d": {"electrons_per_atom": 9.2, "centre_eV": -3.7, "lower_mark_eV": -5.5, "upper_mark_eV": -1.7}, "Cu 3d": {"electrons_per_atom": 9.7, "centre_eV": -3.11, "lower_mark_eV": -4.6, "upper_mark_eV": -2.0}}, "states_at_the_fermi_level_per_eV_per_atom": 0.28, "mean_states_per_eV_per_atom_in_ranges_from_the_fermi_level": {"−1.5 to 0 eV": 0.59, "−0.3 to 0 eV": 0.38, "0 to 0.3 eV": 0.22, "0 to 1.5 eV": 0.49}, "shares_at_the_fermi_level_percent": {"Ta 5d": 44, "Pd 4d": 24, "Cu 3d": 8, "the rest": 24}, "states_at_the_fermi_level_per_eV_per_atom_of_its_element": {"Ta 5d": 0.61, "Pd 4d": 0.17, "Cu 3d": 0.055}}, "ground_state": {"method": "r²SCAN", "program": "our DFT code", "energy_above_hull_meV_per_atom": 24, "magnetic_order": "none"}, "notes_on_the_results": {"notes": ["Within 1.5 eV of the Fermi level the density of states, per eV and atom and averaged over about 0.1 eV, is highest (1.07) at +1.30 eV. Within 1.5 eV of the Fermi level it is lowest (0.19) at +0.40 eV."]}, "run_times": {"this_property": ["Our DFT code, r²SCAN single point with density of states (5 atoms, 11×11×11 k-mesh, 21×21×21 k-mesh for the density of states): 39 s on 16 vCPUs (AMD EPYC)."]}}